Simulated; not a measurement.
{"formula": "C12H25NO13", "space_group": "P1", "property": "Bader charges", "method": {"name": "r²SCAN+rVV10, with Bader's analysis of the density", "program": "our DFT code", "known_error": "In our tests on over 100 crystals, our DFT code's and VASP's mean charges of an element differed by 0.01 e in the median, and by about 0.3 e at most, in perchlorates, where our DFT code's match a calculation with all the electrons."}, "notes": ["Sites are numbered by element in the order of the structure's list, and are given only where an element's atoms differ by 0.05 e or more.", "A Bader charge is not an oxidation state: in a salt it's usually smaller, and in an alloy it also counts how the atoms share the space.", "Our own script averages the atoms' charges, and gives any maximum of the density on a bond between two like atoms of a non-metal or metalloid to those atoms.", "The remaining notes are on the crystal's structure and ground state.", "In a crystal of molecules, the gap in r²SCAN+rVV10 was typically 35 to 45% narrower than by G₀W₀ in our tests."], "values": {"mean_charges_e": {"C": 0.69, "H": 0.34, "O": -1.2, "N": -1.34}, "charges_of_unlike_sites_e": {"C1": 0.45, "C2": 1.57, "C3": 0.54, "C4": 1.0, "C5": 0.48, "C6": 0.54, "C7": 0.49, "C8": 0.55, "C9": 0.54, "C10": 0.56, "C11": 0.55, "C12": 1.0, "H1": 0.03, "H2": 0.11, "H3": 0.64, "H4": 0.51, "H5": 0.65, "H6": 0.5, "H7": 0.05, "H8": 0.62, "H9": 0.6, "H10": 0.06, "H11": 0.06, "H12": 0.04, "H13": 0.06, "H14": 0.04, "H15": 0.62, "H16": 0.64, "H17": 0.63, "H18": 0.04, "H19": 0.64, "H20": 0.1, "H21": 0.65, "H22": 0.64, "H23": 0.03, "H24": 0.64, "H25": 0.04, "O1": -1.15, "O2": -1.19, "O3": -1.1, "O4": -1.21, "O5": -1.24, "O6": -1.19, "O7": -1.18, "O8": -1.21, "O9": -1.21, "O10": -1.27, "O11": -1.13, "O12": -1.2, "O13": -1.27}, "mean_basin_volumes_Å3": {"C": 5.9, "H": 3.9, "O": 15.4, "N": 17.5}}, "structure": {"cell": {"a": 6.841, "b": 7.597, "c": 8.575, "alpha": 79, "beta": 72.21, "gamma": 67.59}, "sites": [["C", "1a", 0, 0, 0], ["C", "1a", 0.0145, 0.7992, 0.0746], ["C", "1a", 0.1044, 0.3586, 0.4402], ["C", "1a", 0.2043, 0.1994, 0.5612], ["C", "1a", 0.4251, 0.9042, 0.458], ["C", "1a", 0.4465, 0.1691, 0.5489], ["C", "1a", 0.4449, 0.6972, 0.4767], ["C", "1a", 0.5571, 0.9538, 0.5456], ["C", "1a", 0.7238, 0.3662, 0.8964], ["C", "1a", 0.815, 0.3489, 0.0424], ["C", "1a", 0.8583, 0.1471, 0.1261], ["C", "1a", 0.8808, 0.2147, 0.7789], ["H", "1a", 0.1138, 0.4925, 0.4612], ["H", "1a", 0.1625, 0.0105, 0.9543], ["H", "1a", 0.158, 0.2338, 0.2468], ["H", "1a", 0.2224, 0.5513, 0.1589], ["H", "1a", 0.2296, 0.6627, 0.6824], ["H", "1a", 0.3305, 0.7362, 0.0754], ["H", "1a", 0.3417, 0.679, 0.4099], ["H", "1a", 0.4409, 0.3696, 0.6662], ["H", "1a", 0.4869, 0.0556, 0.9029], ["H", "1a", 0.4749, 0.944, 0.3255], ["H", "1a", 0.5131, 0.2393, 0.4315], ["H", "1a", 0.531, 0.8908, 0.6733], ["H", "1a", 0.6143, 0.6144, 0.4204], ["H", "1a", 0.5682, 0.3397, 0.9423], ["H", "1a", 0.614, 0.9085, 0.0215], ["H", "1a", 0.5742, 0.5857, 0.7595], ["H", "1a", 0.7313, 0.5756, 0.1511], ["H", "1a", 0.6997, 0.1267, 0.1799], ["H", "1a", 0.8646, 0.835, 0.5505], ["H", "1a", 0.8142, 0.215, 0.6784], ["H", "1a", 0.8746, 0.6595, 0.766], ["H", "1a", 0.9122, 0.0413, 0.3404], ["H", "1a", 0.9313, 0.3775, 0.4621], ["H", "1a", 0.9264, 0.8451, 0.776], ["H", "1a", 0.9706, 0.376, 0.9973], ["O", "1a", 0.0825, 0.2422, 0.7234], ["O", "1a", 0.2188, 0.3172, 0.2761], ["O", "1a", 0.204, 0.0232, 0.526], ["O", "1a", 0.3922, 0.6201, 0.6439], ["O", "1a", 0.4699, 0.9677, 0.9998], ["O", "1a", 0.4788, 0.2305, 0.6811], ["O", "1a", 0.6654, 0.4804, 0.1568], ["O", "1a", 0.6891, 0.5525, 0.8171], ["O", "1a", 0.7828, 0.8925, 0.4654], ["O", "1a", 0.8522, 0.7504, 0.1014], ["O", "1a", 0.9011, 0.0326, 0.8672], ["O", "1a", 0.9651, 0.1256, 0.2491], ["O", "1a", 0.9682, 0.737, 0.7106], ["N", "1a", 0.2033, 0.6877, 0.1064]], "relaxed_in": "r²SCAN+rVV10", "starting_structure": "a measured one from the Crystallography Open Database"}, "ground_state": {"method": "r²SCAN+rVV10", "program": "our DFT code", "energy_above_hull_meV_per_atom": 193, "magnetic_order": "none"}, "run_times": {"this_property": ["Our DFT code, r²SCAN+rVV10 single point with Bader charges (51 atoms, 120 k-points): 41 s on 16 vCPUs (AMD EPYC)."]}}